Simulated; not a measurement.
{"formula": "Au2Al2Sn", "space_group": "I4/mmm", "property": "electric field gradients and quadrupole couplings", "method": {"name": "r²SCAN", "program": "dft", "known_error": "These runs use's own PAW data, which differ from the ground state's."}, "notes": ["The gradients are for atoms at rest. Vzz is the tensor's principal value of largest size. A coupling is the size of eQVzz/h, for the isotope's tabulated quadrupole moment Q (Stone, IAEA, INDC(NDS)-0833, 2021).", "Spin–orbit coupling is left out, which can move the gradients at and beside Au and Sn. In our tests it moved some heavy elements' by next to nothing, and Bi's in Bi₂Se₃ by over half."], "caution": "Some of these results are doubtful; see the notes after them.", "structure": {"cell": {"a": 4.03, "c": 11.979}, "sites": [["Au", "4e", 0, 0, 0.3824], ["Al", "4d", 0, 0.5, 0.25], ["Sn", "2a", 0, 0, 0]], "relaxed_in": "r²SCAN", "starting_structure": "a calculated one from the Alexandria database"}, "values": {"sites": {"Au": {"Vzz_1e21_V_per_m2": -17.1, "asymmetry": 0.0, "Vzz_axis": "along c (towards a neighbouring Au)", "isotope": "197Au", "quadrupole_coupling_size_MHz": 227, "highest_NQR_line_MHz": 113}, "Al": {"Vzz_1e21_V_per_m2": 0.26, "asymmetry": 0.0, "isotope": "27Al", "quadrupole_coupling_size_MHz": 0.939, "highest_NQR_line_MHz": 0.282}, "Sn": {"Vzz_1e21_V_per_m2": null}}}, "ground_state": {"method": "r²SCAN", "program": "dft", "energy_above_hull_meV_per_atom": 124, "magnetic_order": "none"}, "notes_on_the_results": {"notes": ["In 10²¹ V/m², Vzz comes out as +0.01 (asymmetry 0.00) at Sn. That isn't given as a value, since it changes much with the k-points.", "By Löwdin's projections in the DFT code, Au's d orbitals hold 9.56 electrons, and dxy + dx²−y² − (dxz + dyz)/2 − dz² is +0.02, with z along the axis of Vzz. These counts move charge from anions to cations, so they compare only between sites with like neighbours, and to about 0.03 electron. A positive imbalance makes Vzz more positive, but uneven p orbitals, which aren't counted, often outweigh it.", "The gradient at Au is less sure than the known error says. Those of linear gold(I) were 11 to 38% too small, and those of square-planar gold(III) up to 1.9 mm/s off, most of all where the measured one is near zero.", "At Al, a coarser mesh of k-points may change the gradient by up to a quarter, or by 0.04 × 10²¹ V/m² where it is small."]}, "run_times": {"this_property": ["r²SCAN single point with electric field gradients (5 atoms, 4,000 k-points): 77 s on 4 vCPUs (Intel Xeon).", "r²SCAN single point with electric field gradients on a coarser k-mesh as a check (5 atoms, 1,944 k-points): 22 s on 4 vCPUs (Intel Xeon).", "r²SCAN single point (5 atoms, 864 k-points): 12 s on 4 vCPUs (Intel Xeon).", "Together these used 7.4 vCPU-minutes."]}}